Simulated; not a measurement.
{"formula": "Zr3Fe8Cu", "space_group": "R3m", "property": "magnetic ground state among collinear orders", "method": {"name": "r²SCAN", "program": "dft", "known_error": "On metals of V to Ni other than oxides and halides in our tests, it told rightly whether a magnet has a net moment or is an antiferromagnet in 82 of 96, made strong magnets' net moments 14% too large on average, and gave moments to 13 of 22 that have no magnetic order. Its competing phases and elements may have used any of our builds. Put on one zero, their energies agreed within 0.13 meV per atom in nine of ten, but about one magnetic run in fifty ended in another state."}, "notes": ["The moments are spins alone, and a site's is that within a sphere whose radius is about 0.4 of its atom's shortest bond.", "A label such as Zr1 counts that element's sites, in the structure's order.", "Moments that are too large can reverse the polarisation's sign, as they do in iron.", "r²SCAN puts the magnetic metals Cr, Fe and Co too low in energy beside many of their compounds, so one that has been made can seem unstable, most of all where that element is among its competing phases.", "In our tests r²SCAN made most magnetic metals' net moments too large, a few by over half. A weak moment can be several times too large, and even a large one may not be real."], "caution": "Some of these results are doubtful; see the notes after them.", "values": {"magnetic_order": "ferrimagnetic", "kind_of_order_is_decided_in_this_method": true, "net_moment_μB_per_formula_unit": 15.41, "magnetisation_T": 1.05, "site_moments_μB": {"Zr1": -0.64, "Zr2": -0.74, "Zr3": -0.61, "Fe1": 2.52, "Fe2": 2.49, "Fe3": 2.48, "Fe4": 2.47}, "spin_polarisation_at_fermi_level_percent": -29, "list_of_orders": [{"order": "parallel spins on Fe1, Fe2, Fe3 and Fe4 with Zr1, Zr2 and Zr3 opposed", "energy_meV_per_magnetic_atom": 0}, {"order": "spins opposed in none of the Fe1–Fe3 pairs at 2.45 Å, all of the Fe1–Fe4 pairs at 2.45 Å, none of the Fe2–Fe3 pairs at 2.48 Å and none of the Fe2–Fe4 pairs at 2.50 Å", "energy_meV_per_magnetic_atom": 29}, {"order": "spins opposed in all of the Fe1–Fe3 pairs at 2.45 Å, none of the Fe1–Fe4 pairs at 2.45 Å, none of the Fe2–Fe3 pairs at 2.48 Å and none of the Fe2–Fe4 pairs at 2.50 Å", "energy_meV_per_magnetic_atom": 61}]}, "structure": {"cell": {"a": 4.937, "c": 24.204}, "sites": [["Zr", "3a", 0, 0, 0], ["Zr", "3a", 0, 0, 0.1287], ["Zr", "3a", 0, 0, 0.5104], ["Fe", "3a", 0, 0, 0.3164], ["Fe", "3a", 0, 0, 0.8159], ["Fe", "9b", 0.1663, 0.8337, 0.3988], ["Fe", "9b", 0.1672, 0.8328, 0.9004], ["Cu", "3a", 0, 0, 0.6309]], "relaxed_in": "r²SCAN", "starting_structure": "a calculated one, made by putting other elements into a structure from the Materials Project or the Crystallography Open Database and relaxing it with the learned potential PET-OMat"}, "ground_state": {"method": "r²SCAN", "program": "dft", "energy_above_hull_meV_per_atom": 73}, "notes_on_the_results": {"notes": ["By their coarse meshes of k-points, the list's energies can be several meV off.", "The polarisation is averaged over about 0.1 eV, and is negative since it favours the minority spin.", "This is the lowest state found from 21 collinear starts. The list's distances and energies, per Fe, are from rougher runs with fewer k-points, on the structure relaxed from parallel spins. With the two compared states relaxed and with the full k-points, the best other state whose large spins aren't parallel lies 28 meV per Fe higher. The best other state turns over less often than the simplest orders do, as with two layers up and two down, or unevenly, as with one spin in four. Against parallel spins, the lowest of the simplest lies at +99 meV per Fe with the full k-points. The list leaves out further states, from +77 up."]}}